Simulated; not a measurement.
{"formula": "Cu5ScS4", "space_group": "Immm", "property": "band gap under pressure", "method": {"name": "r²SCAN, from cells of slightly less and more volume with the shape and atoms relaxed, at 0 K", "program": "dft", "known_error": "In our tests of r²SCAN on nine mostly stiff crystals without moments, the gap's dE/d ln V was on average 1.0 eV from the measured one and its dE/dP 7 meV per GPa, though a soft crystal's error per GPa can be many times that."}, "notes": ["The remaining notes are on the crystal's structure and ground state.", "r²SCAN puts Cu's and Ag's filled d levels too high, so such a compound's gap is typically 0.6 to 1.1 eV too narrow, and can close."], "caution": "Some of these results are doubtful; see the notes after them.", "structure": {"cell": {"a": 3.73, "b": 6.817, "c": 12.391}, "sites": [["Cu", "2a", 0, 0, 0], ["Cu", "8l", 0, 0.2122, 0.3185], ["Sc", "2d", 0.5, 0, 0.5], ["S", "4h", 0, 0.2693, 0.5], ["S", "4j", 0.5, 0, 0.2846]], "relaxed_in": "r²SCAN", "starting_structure": "a calculated one from the Alexandria database"}, "values": {"gap_slope_with_pressure_meV_per_GPa": null, "gap_slope_with_log_volume_eV": null, "least_direct_gap_slope_with_log_volume_eV": null, "hydrostatic_bulk_modulus_GPa": 96.8}, "ground_state": {"method": "r²SCAN", "program": "dft", "energy_above_hull_meV_per_atom": 97, "band_gap_eV": 0.64, "magnetic_order": "none"}, "notes_on_the_results": {"notes": ["With 2% less and more volume (steps of 0.02 in ln V), and the shape and atoms relaxed, the pressure changes by +2.03 and −1.85 GPa, which is a bulk modulus of 96.8 GPa. Each 1% of volume changes a by 0.31%, b by 0.29% and c by 0.40%.", "The r²SCAN gap changes by +28 meV when squeezed and by −40 meV when stretched. Those make no single slope. The squeezed side alone gives a dE/d ln V of −1.40 eV and the stretched side −2.00, and neither counts as a result.", "The least direct gap changes by +28 meV when squeezed and by −40 meV when stretched. Those make no single slope. The squeezed side alone gives a dE/d ln V of −1.40 eV and the stretched side −2.00, and neither counts as a result.", "Its elastic constants didn't settle whether the structure is mechanically stable, and these results are for it with its symmetry kept."]}, "run_times": {"this_property": ["r²SCAN relaxation in a fixed cell, 6 runs (10 atoms, 240 k-points): from 8 s (2 steps) to 13 s (5 steps) on 16 vCPUs, summing to 64 s.", "r²SCAN single point with band energies, 3 runs (10 atoms, 135 k-points, bands at 30 k-points): 6 s each on 4 vCPUs (AMD EPYC), summing to 18 s.", "Together these used 18 vCPU-minutes."]}}